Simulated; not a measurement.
{"formula": "Y3Cu3Sb4", "space_group": "I-43d", "property": "surface energy and band edges", "of": {"face": "(1 1 0)", "termination": "half a plane of YCu, with Sb at 0.63 Å beneath it as cut"}, "method": {"name": "r²SCAN on a slab", "program": "dft"}, "notes": ["The cut leaves half of one plane on each side, and a face that ends in a whole plane can have very different values.", "The cut breaks 18.5 Y–Sb (3.26 to 3.37 Å) and 6.2 Cu–Sb (2.65 Å) bonds per nm², besides 9.3 Y–Cu (2.93 Å) contacts, for the two new faces together.", "The slab is bare and stoichiometric. A learned potential (PET-OMat) chose its cut and starting positions, from which r²SCAN relaxed it.", "The values leave out spin–orbit coupling."], "caution": "Some of these results are doubtful; see the notes after them.", "values": {"surface_energy_J_per_m2": null, "ionisation_energy_eV": null, "electron_affinity_eV": null}, "structure": {"cell": {"a": 9.569}, "sites": [["Y", "12a", 0.375, 0, 0.25], ["Cu", "12b", 0.875, 0, 0.25], ["Sb", "16c", 0.0782, 0.0782, 0.0782]], "relaxed_in": "r²SCAN", "starting_structure": "a calculated one from the Materials Project", "slab": {"atoms": 80, "thickness_A": 13.5, "surface_cell": {"a": 9.57, "b": 13.53, "gamma": 90.0}}}, "ground_state": {"method": "r²SCAN", "program": "dft", "energy_above_hull_meV_per_atom": 8, "magnetic_order": "none"}, "notes_on_the_results": {"notes": ["More than 3.5 Å below the face, neighbouring atoms move 0.5 Å against each other as the slab relaxes, so it may no longer be a piece of this crystal. So its figures are unreliable, and none is given as a value.", "The remaining notes are on the crystal's structure and ground state.", "In r²SCAN, a gap as narrow as this crystal's is often half the real one, or less."], "on_the_method": {"known_error": "None applies, since it gives no value."}}, "run_times": {"this_property": ["The learned potential PET-OMat, first guess at the structure, which DFT may not use (20 atoms): 7 s on 4 vCPUs (AMD EPYC).", "The learned potential PET-OMat, screening and relaxations of candidate slabs, 3 runs (at most 128 atoms): from 83 s (1 face) to 4.0 min (7 faces) on 16 vCPUs, summing to 6.9 min.", "r²SCAN single point, 26 runs: from 26 s (60 atoms, 9 k-points, cell with vacuum) to 9.5 min (200 atoms, 6 k-points, cell with vacuum) on 16 vCPUs, summing to 87 min.", "r²SCAN single point, 4 runs: from 46 s (40 atoms, 4 k-points, cell with vacuum) to 72 s (20 atoms, 80 k-points) on 4 vCPUs, summing to 3.9 min.", "r²SCAN single point (200 atoms, 18 k-points, cell with vacuum): 11 min on 32 vCPUs (Intel Xeon).", "r²SCAN relaxation in a fixed cell, 9 runs (cell with vacuum): from 47 s (40 atoms, 9 k-points, 5 steps) to 6.5 min (120 atoms, 6 k-points, 7 steps) on 16 vCPUs (Intel Xeon), summing to 31 min.", "r²SCAN relaxation in a fixed cell (200 atoms, 6 k-points, cell with vacuum, 6 steps): 8.9 min on 32 vCPUs (Intel Xeon).", "HSE06 single point with band energies (20 atoms, 32 k-points, bands at 1 k-point): 91 s on 16 vCPUs (AMD EPYC).", "r²SCAN single point with band energies, 2 runs (20 atoms, bands at 1 k-point): 19 s (32 k-points) and 31 s (4×4×4 k-mesh) on 4 vCPUs (Intel Xeon).", "r²SCAN single point with band energies, 2 runs (cell with vacuum): 2.6 min (60 atoms, 16 k-points, bands at 20 k-points) and 5.8 min (100 atoms, 9 k-points, bands at 12 k-points) on 16 vCPUs (Intel Xeon).", "r²SCAN single point with band energies (200 atoms, 6 k-points, bands at 10 k-points, cell with vacuum): 18 min on 32 vCPUs (Intel Xeon).", "HSE06 single point, 3 runs (cell with vacuum): from 65 s (40 atoms, 4 k-points) to 12 min (60 atoms, 6 k-points) on 16 vCPUs, summing to 17 min.", "Together these used 61 vCPU-hours.", "These runs were for 8 cuts of its faces together."]}}